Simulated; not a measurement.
{"formula": "Zn2TeSe", "space_group": "P-4m2", "property": "point defect", "of": {"defect": "Tb on Zn's site"}, "method": {"name": "r²SCAN+rVV10 supercell at one k-point, searched from several starting structures in PBEsol, corrected for its size, and set against HSE06's band edges, with the 4f electrons of Tb held in the core, as many as Tb³⁺ has", "program": "VASP 6.6.1, with our DFT code for the band edges and the permittivity, and pydefect 0.10.1 for the correction", "known_error": "This sort of defect wasn't checked systematically, but donors' levels deeper than 0.1 eV were 0.4 eV from measured ones on average, and anion vacancies' 0.6 eV; any level at which the 4f shell of Tb gains or loses an electron is missing, and so is any charge that needs one; formation energies were 0.5 eV off for Schottky and Frenkel pairs, nearly all in halides, and a like calculation of neutral oxygen vacancies was 0.8 eV off."}, "notes": ["Charges from +1 to −3 were calculated, in a supercell of 48 atoms whose images lie 11.0 Å apart. There, at one mean-value k-point, away from Γ, VASP relaxed 19 defect structures with PBEsol, and then, with r²SCAN+rVV10, the best at each charge that the defect held. A relaxation stops, often at its first step in the second functional, once it is predicted to gain under 4 meV more in the first or 8 meV in the second, and that gain is counted. One that runs out of steps may have up to 50 meV left. The size correction (after Kumagai and Oba) uses a static permittivity of 9.9 to 10.1 by axis.", "The 4f electrons of Tb are held in the core, so any band edge, level or trapping that they would bring is left out.", "The remaining notes are on the crystal's structure and ground state.", "The gap in r²SCAN+rVV10 is typically 20 to 30% too narrow, by our tests.", "With spin–orbit coupling a gap in r²SCAN+rVV10 is usually too narrow, so it needn't be nearer the real one than the gap without."], "caution": "Some of these results are doubtful; see the notes after them.", "values": {"host_band_gap_eV": 1.99, "stable_charges": [1, -1], "further_charges_may_be_stable": true, "transition_levels": [{"charges": "+1/-1", "above_valence_band_eV": 1.94, "below_conduction_band_eV": 0.04}], "formation_energy_with_fermi_level_at_valence_band_top_eV": {"+1": 0.54, "-1": 4.42, "-2": 7.16}, "formation_energy_with_fermi_level_in_mid_gap_eV": 1.53, "growth_for_these_energies": {"favours_the_defect": "most", "chemical_potentials_from_elements_at_0_K_eV": {"Tb": -3.05, "Zn": 0.0}, "in_equilibrium_with": ["the phases into which the crystal would decompose, in its place", "elemental Zn", "solid ZnTe from the Materials Project", "solid Tb₂Se₃ from the Materials Project"]}}, "structure": {"cell": {"a": 4.152, "c": 5.847}, "sites": [["Zn", "2g", 0, 0.5, 0.2686], ["Te", "1a", 0, 0, 0], ["Se", "1c", 0.5, 0.5, 0.5]], "relaxed_in": "r²SCAN+rVV10", "starting_structure": "an ordered model of a disordered alloy, made by putting other elements into a structure from the Materials Project or the Crystallography Open Database and relaxing it with the learned potential PET-OMat"}, "ground_state": {"method": "r²SCAN+rVV10", "program": "our DFT code", "energy_above_hull_meV_per_atom": 25, "magnetic_order": "none"}, "repeats": [{"of": "the study of a defect", "report": ["With r²SCAN+rVV10, our DFT code recomputed the charge states that are stable or nearly so, on VASP's structures, with other PAW files and elemental energies. The conditions of growth, the permittivity and HSE06's shift of the band edges weren't recomputed. Our DFT code's orbitals weren't examined, so VASP's runs decide which states count, and which of them move with a band edge. The f projector that our DFT code uses for Tb was set by agreement with VASP, so this repeat isn't wholly independent. VASP's values are in brackets. Counting from the valence-band top, it has (+1/−1) at 1.95 eV (1.94 eV). The defect's formation energy in mid-gap is 1.52 eV (1.53 eV).", "The repeat doesn't remove any doubt that the notes give."], "run_times": {"this_calculation": ["Our DFT code, r²SCAN+rVV10 single point, 4 runs (48 atoms, 1 k-point): from 25 s to 57 s (spin-polarised) on 4 vCPUs (AMD EPYC), summing to 2.4 min.", "pydefect, finite-size charge corrections, 2 runs: 2 s each on 4 vCPUs (Intel Xeon).", "Our DFT code, r²SCAN+rVV10 single point with band energies, 2 runs (4 atoms, 245 k-points): 8 s (bands at 26 k-points) and 9 s (bands at 4 k-points) on 4 vCPUs (AMD EPYC).", "Together these used 11 vCPU-minutes."]}}], "notes_on_the_results": {"notes": ["Aligned by the mean electrostatic potential, HSE06's valence-band top lies 0.27 eV below r²SCAN+rVV10's, and its conduction-band bottom 0.25 eV above r²SCAN+rVV10's, whose gap is 1.46 eV with the supercell's settings. These values leave out spin–orbit coupling, which narrows the ground state's gap by 0.23 eV. Unless it is said below, a deep level stays put while those edges move, so its depth changes by that edge's shift.", "The level (+1/−1) takes more than one electron at once, but there the charge 0 lies 0.02 eV higher by a hydrogen-like estimate, so near that a negative U isn't shown.", "At a charge of +1, it has 2 Se at 2.72 Å and 2 Te at 2.92 Å, where Zn had 2 Se at 2.48 Å and 2 Te at 2.60 Å, and lies 0.3 Å off the site. At a charge of −1, it has 2 Se at 2.71 to 2.74 Å, 1 Zn at 2.88 Å and 2 Te at 2.99 to 3.04 Å, where Zn had 2 Se at 2.48 Å and 2 Te at 2.60 Å, and lies 0.5 Å off the site, and one Zn atom has moved 1.4 Å towards the defect's site.", "These energies put the crystal 25 meV per atom above its competing phases of other formulas, which is within the functional's error, so it is taken as level with them, which narrows the chemical potentials' range or fixes them.", "These numbers aren't settled, and are only for information. With the Fermi level at the valence-band top, the formation energy came out at 10.05 eV at a charge of −3.", "At a charge of −2, where it isn't stable, the last carriers may be the band's own, which only so small a cell holds near the defect. The level (+1/−1) lies inside r²SCAN's own conduction band, and would leave the gap if it moved with that edge to HSE06's. The level (+1/−1) lies so near the conduction-band bottom that the charge −1 may not be stable. This Tb has its usual valence at a charge of +1, so at −1 the last electrons may be trapped on the host's atoms beside it. Only the nearest neighbours are listed, so longer bonds may be left out.", "The remaining notes are on the crystal's structure and ground state.", "Another structure of this formula, one from Alexandria in space group I-42d, lies 11 meV per atom below the crystal."]}, "run_times": {"this_property": ["Our DFT code, r²SCAN single point, 2 runs (4 atoms): 8 s (96 k-points) and 14 s (392 k-points) on 4 vCPUs (Intel Xeon).", "Our DFT code, r²SCAN single point with band energies, 3 runs (4 atoms): from 7 s (96 k-points, bands at 3 k-points) to 19 s (96 k-points, bands at 78 k-points) on 4 vCPUs (Intel Xeon), summing to 35 s.", "Our DFT code, HSE06 single point with band energies (4 atoms, 108 k-points, bands at 1 k-point): 13 s on 16 vCPUs (AMD EPYC).", "Our DFT code, r²SCAN DFPT Γ-point phonons, permittivity and Born charges with their ground state (4 atoms, 150 k-points, 968-point k-mesh for the density and further k-points of its own for the field's response): 1.9 min on 4 vCPUs (Intel Xeon).", "pydefect, finite-size charge corrections, 20 runs: 2 to 3 s each on 4 vCPUs (Intel Xeon), summing to 42 s.", "Its runs, timed or not, include those on the perfect crystal, and any on an element, but not those behind its hull of competing phases."]}}